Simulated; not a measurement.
{"formula": "C4H8N10O2", "space_group": "P-1", "property": "refractive index and optical absorption", "method": {"name": "r²SCAN+rVV10 by independent particles, moved to HSE06's gap, without excitons, local fields, phonons or spin–orbit coupling", "program": "dft", "known_error": "In our tests on three crystals of molecules or rare-gas atoms the refractive index was 6 to 9% too high, partly because their relaxed cells are denser than the measured ones."}, "notes": ["Local fields, which are strong in a molecule or a molecular ion, would lower the index most along its bonds, and can halve the birefringence, though they hardly changed a carbonate's.", "The onsets rest on HSE06's gap, which is too narrow in such crystals, and leave out excitons, which lower a real edge and so take back much of that error, or reverse it. In our two tests, that gap lay 0.3 and 0.4 eV above the measured edge of absorption.", "The remaining notes are on the crystal's structure and ground state.", "In a crystal of molecules, the gap in r²SCAN+rVV10 was typically 35 to 45% narrower than by G₀W₀ in our tests."], "structure": {"cell": {"a": 7.413, "b": 8.191, "c": 8.296, "alpha": 63.01, "beta": 72.63, "gamma": 82.6}, "sites": [["C", "2i", 0.022, 0.1757, 0.1916], ["C", "2i", 0.1247, 0.7576, 0.5636], ["C", "2i", 0.3343, 0.7688, 0.019], ["C", "2i", 0.4624, 0.696, 0.7784], ["H", "2i", 0.1094, 0.1918, 0.0548], ["H", "2i", 0.1613, 0.173, 0.7169], ["H", "2i", 0.1558, 0.3965, 0.6448], ["H", "2i", 0.2506, 0.7606, 0.1539], ["H", "2i", 0.2996, 1.0025, 0.4346], ["H", "2i", 0.4351, 0.3823, 0.7227], ["H", "2i", 0.4392, 0.1524, 0.786], ["H", "2i", 0.4593, 0.3071, 0.5582], ["O", "2i", 0.1745, 0.6793, 0.462], ["O", "2i", 0.4961, 0.6071, 0.6839], ["N", "2i", 0.0169, 0.2991, 0.2635], ["N", "2i", 0.1022, 0.9528, 0.6939], ["N", "2i", 0.118, 0.4552, 0.1915], ["N", "2i", 0.1894, 0.9142, 0.5447], ["N", "2i", 0.193, 0.2758, 0.7423], ["N", "2i", 0.2308, 0.4826, 0.0352], ["N", "2i", 0.3332, 0.6377, 0.9587], ["N", "2i", 0.3969, 0.2802, 0.6982], ["N", "2i", 0.4536, 0.8973, 0.8895], ["N", "2i", 0.466, 0.1449, 0.2606]], "relaxed_in": "r²SCAN+rVV10", "starting_structure": "a measured one from the Crystallography Open Database"}, "values": {"refractive_index_at_long_wavelengths": 1.79, "electronic_permittivity": 3.25, "refractive_index_at_589_nm": 1.86, "refractive_index_at_589_nm_by_polarisation": {"at 35° from a": 1.51, "at 27° from b": 1.83, "at 55° from a": 2.24}, "birefringence_at_long_wavelengths": 0.582, "birefringence_at_589_nm": 0.731, "abbe_number": 11, "onset_of_direct_absorption_at_1_per_μm_eV": 3.21, "onset_above_band_gap_eV": 0.1, "onset_of_direct_absorption_at_10_per_μm_eV": 3.31, "direct_absorption_at_589_nm_per_μm": 0, "efficiency_of_an_ideal_solar_cell_0.5_μm_thick_by_direct_absorption_percent": 2.8}, "ground_state": {"method": "r²SCAN+rVV10", "program": "dft", "energy_above_hull_meV_per_atom": 317, "magnetic_order": "none"}, "notes_on_the_results": {"notes": ["Every transition is moved up by 0.94 eV, which makes the least direct gap 3.11 eV, as in HSE06. That is also its band gap.", "The transition across r²SCAN+rVV10's least direct gap, at Γ, is forbidden or nearly so: its Kane energy 2|p|²/m is under 0.01 eV. No transition at that point up to 3.0 eV higher has a mean Kane energy of 1 eV.", "Some polarisation reaches 1 per μm at 3.17 eV, and each has done so by 4.17 eV. But they don't all reach it at once until 4.49 eV.", "Up to 10 eV, the mean ε₂, smoothed by 0.1 eV, has 5 peaks, of which the lowest in energy and the most prominent are 4.1 at 3.4 eV, 1.6 at 3.9 eV, 2.2 at 4.8 eV and 3.6 at 7.4 eV.", "The mean indices, the absorption, its onsets and the efficiency are from n and k averaged over the three principal polarisations, whose permittivities are the eigenvalues of the complex tensor. The electronic permittivity is the mean of those eigenvalues in the static limit, and so needn't be the mean index squared.", "Sunlight (AM1.5G) offers 1.3 mA/cm² above the band gap of 3.11 eV, of which a film 500 nm thick on a mirror, with no reflection at its front, absorbs 1.1. With only the radiative loss of a perfect absorber with that gap, a film's efficiency would be 2.8%.", "The remaining notes are on the crystal's structure and ground state.", "Its volume ends 5% smaller than in the measured structure from which it began. The calculation leaves out thermal and zero-point expansion."]}, "run_times": {"this_property": ["HSE06 single point with band energies (48 atoms, 3×3×3 k-mesh, bands at 7 k-points): 26 s on 32 vCPUs (Intel Xeon).", "r²SCAN+rVV10 single point with independent-particle optics (48 atoms, 48 k-points, 195 bands, k·p interpolation between the k-points): 31 s on 16 vCPUs (AMD EPYC).", "r²SCAN+rVV10 single point with independent-particle optics (48 atoms, 48 k-points, 1 k-point for the optics, 61 empty bands): 26 s on 16 vCPUs (AMD EPYC).", "Together these used 29 vCPU-minutes."]}}